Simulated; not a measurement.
{"formula": "La2Pt4Al3", "space_group": "Cmce", "property": "optical response and colour of a metal", "method": {"name": "r²SCAN", "program": "dft", "known_error": "In our tests on 21 metals, its reflectance near 633 nm missed the measured one by 4 percentage points in the median, but by 19 to 28 in copper, TiN and AuAl₂, and in an earlier test by 38 in VN."}, "notes": ["The spectrum is that of independent particles, without local fields or spin–orbit coupling. The free electrons' damping isn't calculated, but taken as 0.1 eV. The transitions between bands are smeared by 0.1 eV, and their lifetimes, which would smooth peaks and dips, are left out.", "A reflectance is a flat surface's at normal incidence, and the colour is that of its mirror reflection in daylight. They and ε are means over polarisations. The film is free-standing and has that mean ε, and the sunlight is AM1.5G. The sphere is far smaller than the wavelength, and a value for a range is a mean over photon energy.", "r²SCAN misplaces the f levels of La, so the transitions from or to them are unreliable.", "The lowest plasmon is taken as the first energy at which ε₁ rises through zero with an ε₂ under 2, or under 5 if that zero is sharp. The strongest peak of energy loss can lie far higher. Over 8 eV ε₁ often grazes zero, so the plasmon can be many eV wide, and another zero could have counted. Its energy hasn't been tested against measurement."], "values": {"unscreened_plasma_energy_of_free_electrons_eV": 2.72, "least_unscreened_plasma_energy_over_polarisations_eV": 2.43, "polarisation_of_plasmon_and_onset": "along c", "lowest_plasmon_eV": 14.61, "interband_onset_eV": null, "reflectance_percent": {"450 nm": 46, "550 nm": 49, "633 nm": 54, "650 nm": 54}, "permittivity_at_633_nm": {"ε1": -2.0, "ε2": 17}, "interband_ε2": {"0.5 eV": 78, "0.75 eV": 63, "1 eV": 44, "1.25 eV": 33, "1.5 eV": 21, "2 eV": 17, "3 eV": 12, "5 eV": 8.9}, "plasmonic_quality_−ε1/ε2_at_633_nm": 0.12, "colour_CIELAB": {"L*": 76, "a*": 3, "b*": 4, "C*": 5}, "sunlight_absorbed_by_an_opaque_piece_percent": 42, "daylight_through_a_10_nm_film_percent": 30, "width_of_hyperbolic_range_eV": 0.0, "absorption_of_a_small_sphere_in_water_um2_per_um3": {"400 to 700 nm": 17, "700 to 1350 nm": 5.5}, "mean_interband_ε2_from_800_to_2500_nm": 46}, "structure": {"cell": {"a": 5.753, "b": 15.894, "c": 7.511}, "sites": [["La", "8f", 0, 0.1067, 0.409], ["Pt", "8e", 0.25, 0.4359, 0.25], ["Pt", "8f", 0, 0.1838, 0.0244], ["Al", "4a", 0, 0, 0], ["Al", "8e", 0.25, 0.2722, 0.25]], "relaxed_in": "r²SCAN", "starting_structure": "a calculated one from the Alexandria database"}, "ground_state": {"method": "r²SCAN", "program": "dft", "energy_above_hull_meV_per_atom": 56, "magnetic_order": "none"}, "notes_on_the_results": {"notes": ["The free electrons' plasma energy is 2.72 eV (2.6 along a, 2.4 along b and 3.1 along c). The plasmon is given for light polarised along c, where the crystal conducts best. That polarisation's ε₁ first rises through zero at 0.52 eV, but with an ε₂ of 80 that is too damped to count as a plasmon. The lowest zero that is sharp, or has little loss, is the plasmon at 14.61 eV.", "For light polarised along c, the ε₂ of the transitions between bands is already over 1 at 0.3 eV, the lowest energy that is looked at, so no onset is given. A clear window, in which it stays under 1 just above the plasmon, is looked for only where the plasmon lies under 5 eV.", "At 633 nm, depending on the polarisation, it reflects 55% along a, 51% along b and 56% along c, a contrast of 5 points.", "The absorption of a small sphere of it in water has no strong, clear peak between 0.5 and 5 eV, but rises to 54 μm² per μm³ by 5 eV. The sphere's plasmon needs ε₁ near −3.5 and a small ε₂.", "From 2.68 eV to 5.23 eV, ε₁ is negative for one polarisation and positive for another, and that is the widest of several such stretches. But to count as hyperbolic it has to be larger in size than ε₂ in both, and no such range is 0.05 eV wide. Within that stretch it comes nearest at 4.16 eV, where ε is −1.5 + 8.7i along a, 1.6 + 9.1i along b and −0.69 + 11i along c."]}, "run_times": {"this_property": ["r²SCAN single point with independent-particle optics (18 atoms, 200 k-points, 100-point k-mesh for the optics, 293 bands, k·p interpolation between the k-points): 73 s on 16 vCPUs (AMD EPYC)."]}}